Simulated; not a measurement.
{"formula": "NaLiUBr6", "space_group": "P-31c", "property": "Bader charges", "method": {"name": "r²SCAN+U (U = 1 eV on uranium), with Bader's analysis of the density", "program": "our DFT code", "known_error": "In our tests on over 100 crystals, our DFT code's and VASP's mean charges of an element differed by 0.01 e in the median, and by about 0.3 e at most, in perchlorates, where our DFT code's match a calculation with all the electrons."}, "notes": ["A Bader charge is not an oxidation state: in a salt it's usually smaller, and in an alloy it also counts how the atoms share the space.", "Our own script averages the atoms' charges, and gives any maximum of the density on a bond between two like atoms of a non-metal or metalloid to those atoms.", "The values leave out spin–orbit coupling.", "The remaining notes are on the crystal's structure and ground state.", "The ground state's moments on uranium are the spins alone, without the orbital moments that spin–orbit coupling brings. The real moments on uranium, and their order, may be quite different, or they may vanish.", "In our tests on UO₂, CeO₂ and CeF₃, the gap in r²SCAN+U was about 1 to 3 eV too narrow (against the measured gaps in Chen and Kaltsoyannis, J. Phys. Chem. C 126, 11426, 2022; Lukens et al., Chemical Science, 2023; and Itoh et al., Journal of Luminescence, 2009).", "With spin–orbit coupling a gap in r²SCAN+U is usually too narrow, so it needn't be nearer the real one than the gap without.", "r²SCAN+U can choose the wrong magnetic order, or give one to a crystal that really has none."], "caution": "The crystal's structure or ground state is in some doubt; see the notes after the results.", "structure": {"cell": {"a": 7.012, "c": 13.246}, "sites": [["Na", "2b", 0, 0, 0], ["Li", "2c", "1/3", "2/3", 0.25], ["U", "2d", "2/3", "1/3", 0.25], ["Br", "12i", 0.0028, 0.3529, 0.1294]], "relaxed_in": "r²SCAN+U (U = 1 eV on uranium)", "starting_structure": "a calculated one from the Alexandria database"}, "values": {"mean_charges_e": {"Na": 0.89, "Li": 0.92, "U": 2.27, "Br": -0.68}, "mean_basin_volumes_Å3": {"Na": 10.2, "Li": 4.0, "U": 20.2, "Br": 40.9}}, "ground_state": {"method": "r²SCAN+U", "program": "our DFT code", "energy_above_hull_meV_per_atom": 4, "magnetic_order": "ferromagnetic", "kind_of_order_is_decided_in_this_method": false}, "notes_on_the_results": {"notes": ["The remaining notes are on the crystal's structure and ground state.", "The magnetic order is undecided, since the lowest states are too close to rank with confidence. The spins lie 7.0 Å or more apart and hardly couple, so they would be paramagnetic at all but the lowest temperatures."]}, "run_times": {"this_property": ["Our DFT code, r²SCAN+U single point with Bader charges (18 atoms, 75 k-points, spin-polarised): 26 s on 16 vCPUs (Intel Xeon)."]}}